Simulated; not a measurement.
{"formula": "MgGeN2", "space_group": "Pna2_1", "property": "band gap's change with temperature", "method": {"name": "the non-adiabatic theory of Allen, Heine and Cardona, with r²SCAN's electrons and harmonic phonons from displaced atoms in a supercell, and a learned potential's thermal expansion", "program": "VASP 6.6.1, with our DFT code for the Born charges, the electronic permittivity and the expansion's effect on the gap; UPET 0.3.1 for the learned potentials; phonopy 4.13.0 to test the phonons; and our own scripts for the force constants, the longest polar waves, Fröhlich's estimate and the expansion", "known_error": "In our tests on tetrahedral group IV, III–V and II–VI semiconductors, 12 slopes near 300 K were typically 12% off measurement, mostly too gentle, and 15 zero-point shifts 40% off (most against the values in Miglio et al., arXiv:2011.12765), mostly too large in size, but other crystals may err far more: in LiH the method missed nearly all of the gap's measured fall from 0 to 300 K."}, "notes": ["Each shift, and each change of the cell, is from the static crystal, whose atoms are at rest. A band edge's shift is positive upward in energy. The edges' wave vectors are the ground state's, and a real or warm crystal may order its valleys otherwise. Excitons, spin–orbit coupling and the phonons' anharmonicity are left out.", "The thermal expansion is by the quasi-harmonic approximation to first order, in the learned potential PET-OMAD, on a structure that the potential relaxed and DFT didn't. Its strains are put on the cell that is given, and DFT gives their effect on the gap.", "Such potentials' expansions are typically 10 to 20% off measurement, and sometimes far more, and they often err on which axis expands more.", "The phonons were calculated in one supercell, of 64 atoms and with one wave vector for its electrons, and interpolated to a mesh of 14×12×14, with a correction for longer polar waves.", "A broadening of the levels by 20 meV leaves the polar phonons' part of the slope unsure by about 20%, and usually too steep.", "The interpolation has the atoms' dipoles but not their quadrupoles, which overstates the piezoelectric coupling to sound, and can steepen the gap's fall by a few hundredths of a meV/K.", "Fröhlich's binding, αħω, is what the field of the polar phonons alone would give a carrier at its band edge, and is only for comparison. Its mass is the square of the mean of √m over directions and over the edge's bands, a polar phonon's energy from the edge.", "The gap at 300 K is the ground state's gap plus the shift, so it has that gap's error.", "The remaining notes are on the crystal's structure and ground state.", "The gap in r²SCAN is typically 20 to 30% too narrow, by our tests."], "structure": {"cell": {"a": 5.498, "b": 6.606, "c": 5.171}, "sites": [["Mg", "4a", 0.0849, 0.1234, 0], ["Ge", "4a", 0.0736, 0.6258, 0.0078], ["N", "4a", 0.0598, 0.6066, 0.3673], ["N", "4a", 0.1006, 0.1439, 0.406]], "relaxed_in": "r²SCAN", "starting_structure": "a calculated one from the Materials Project"}, "values": {"slope_at_300_K_meV_per_K": -0.57, "zero_point_shift_meV": -349, "shift_at_300_K_meV": -436, "change_from_0_to_300_K_meV": -87, "band_gap_at_300_K_in_r²SCAN_eV": 2.91, "by_vibrations_at_a_fixed_lattice": {"slope_at_300_K_meV_per_K": -0.43, "zero_point_shift_meV": -279, "shift_at_300_K_meV": -348}, "by_thermal_expansion": {"slope_at_300_K_meV_per_K": -0.13, "zero_point_shift_meV": -70, "shift_at_300_K_meV": -88}, "valence_edge_at_a_fixed_lattice": {"at": "Γ", "slope_at_300_K_meV_per_K": 0.23, "zero_point_shift_meV": 158, "shift_at_300_K_meV": 193}, "conduction_edge_at_a_fixed_lattice": {"at": "Γ", "slope_at_300_K_meV_per_K": -0.21, "zero_point_shift_meV": -122, "shift_at_300_K_meV": -154}, "frohlich_coupling": {"hole": 1.4, "electron": 0.62}, "frohlich_binding_meV": {"hole": 131, "electron": 58}, "frohlich_mass_m_e": {"hole": 1.4, "electron": 0.26}, "mean_electronic_permittivity": 4.6, "mean_static_permittivity": 8.6, "mean_polar_phonon_meV": 94, "mean_phonon_meV": 55, "rms_displacement_along_one_axis_pm": {"N": {"0 K": 5.0, "300 K": 6.5}, "Mg": {"0 K": 4.9, "300 K": 7.0}, "Ge": {"0 K": 3.3, "300 K": 5.4}}, "volume_change_in_a_learned_potential_percent": {"0 K": 0.9, "300 K": 1.12}, "axes_change_at_300_K_in_a_learned_potential_percent": {"a": 0.41, "b": 0.43, "c": 0.27}}, "measured": ["Measured on MgGeN2 (Pna21): band gap 4.28 eV (film, optical transmittance)."], "ground_state": {"method": "r²SCAN", "program": "our DFT code", "energy_above_hull_meV_per_atom": 0, "band_gap_eV": 3.35, "magnetic_order": "none"}, "notes_on_the_results": {"notes": ["A second learned potential, PET-MAD, gives its own expansion, likewise of a structure that it relaxed, which moves the gap by −64 meV at 0 K and −78 meV at 300 K, with a slope of −0.109 meV/K.", "Halving that mesh moves the shifts at 0 and 300 K by 17 and 12 meV, and the slope by 0.03 meV/K.", "In VASP's runs for the vibrations, the gap between the wave vectors of the ground state's edges is 3.31 eV before any shift.", "The remaining notes are on the crystal's structure and ground state.", "An estimate puts this formula's other structure higher. It rests on a stored DFT result in our DFT code's r²SCAN+rVV10, shifted by a fit to the scale of our DFT code's r²SCAN. Only the shift depends on a structure that a learned potential relaxed."]}, "run_times": {"this_property": ["Our DFT code, r²SCAN single point, 8 runs (16 atoms): from 12 s (54 k-points) to 47 s (200 k-points) on 4 vCPUs, summing to 4.5 min.", "Our DFT code, r²SCAN DFPT permittivity and Born charges with their ground state (16 atoms, 54 k-points, 360-point k-mesh for the field's response in a reduced basis): 3.7 min on 16 vCPUs (Intel Xeon).", "The learned potential PET-OMAD, relaxation, and quasi-harmonic phonons in supercells (16-atom unit cell): 2.9 min on 4 vCPUs (Intel Xeon).", "Our DFT code, r²SCAN single point with band energies, 7 runs (16 atoms, bands at 42 k-points): from 28 s to 39 s (both of those: 48 k-points) on 4 vCPUs, summing to 3.8 min.", "The learned potential PET-MAD, relaxation, and quasi-harmonic phonons in supercells (16-atom unit cell): 3.6 min on 4 vCPUs (Intel Xeon)."]}}